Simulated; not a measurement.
{"formula": "CaCrAl11", "space_group": "C2/m", "property": "magnetic ground state among collinear orders", "method": {"name": "r²SCAN", "program": "dft", "known_error": "On metals of V to Ni other than oxides and halides in our tests, it told rightly whether a magnet has a net moment or is an antiferromagnet in 82 of 96, made strong magnets' net moments 14% too large on average, and gave moments to 13 of 22 that have no magnetic order. Its competing phases and elements may have used any of our builds. Put on one zero, their energies agreed within 0.13 meV per atom in nine of ten, but about one magnetic run in fifty ended in another state."}, "notes": ["The moments are spins alone, and a site's is that within a sphere whose radius is about 0.4 of its atom's shortest bond.", "A label such as Al1 counts that element's sites, in the structure's order.", "r²SCAN puts the magnetic metals Cr, Fe and Co too low in energy beside many of their compounds, so one that has been made can seem unstable, most of all where that element is among its competing phases.", "Plain r²SCAN's moments in the antiferromagnetic metals that we tested were about right where the measured ones are large, but 1 to 2 μB too high where those are about 2 μB or less. Plain r²SCAN also gives moments, small or large, to many metals that have no magnetic order."], "caution": "Some of these results are doubtful; see the notes after them.", "structure": {"cell": {"a": 5.23, "b": 12.858, "c": 7.086, "beta": 111.58}, "sites": [["Ca", "2a", 0, 0, 0], ["Cr", "2d", 0, 0.5, 0.5], ["Al", "2c", 0, 0, 0.5], ["Al", "4e", 0.25, 0.25, 0], ["Al", "8j", 0.1062, 0.3908, 0.2253], ["Al", "8j", 0.1921, 0.1734, 0.3602]], "relaxed_in": "r²SCAN", "starting_structure": "a calculated one from the Alexandria database"}, "values": {"magnetic_order": "antiferromagnetic", "kind_of_order_is_decided_in_this_method": true, "net_moment_μB_per_formula_unit": 0.0, "site_moments_μB": {"Cr": [2.31, -2.31], "Al1": [0.05, -0.05]}, "list_of_orders": [{"order": "the ground state's order (spins opposed in none of the Cr–Cr pairs at 5.23 Å, none at 6.97 Å and all at 7.04 Å)", "energy_meV_per_magnetic_atom": -35}, {"order": "spins opposed in none of the Cr–Cr pairs at 5.23 Å, all at 6.97 Å and none at 7.04 Å", "energy_meV_per_magnetic_atom": -13.6}, {"order": "parallel spins", "energy_meV_per_magnetic_atom": 0}, {"order": "spins opposed in none of the Cr–Cr pairs at 5.23 Å, all at 6.97 Å and all at 7.04 Å", "energy_meV_per_magnetic_atom": 20}, {"order": "spins opposed in all of the Cr–Cr pairs at 5.23 Å, half at 6.97 Å and all at 7.04 Å", "energy_meV_per_magnetic_atom": 32}]}, "ground_state": {"method": "r²SCAN", "program": "dft", "energy_above_hull_meV_per_atom": 30}, "notes_on_the_results": {"notes": ["By their coarse meshes of k-points, the list's energies can be several meV off.", "Spins are parallel out to 6.94 Å, and opposed in all of the Cr–Cr pairs at 7.09 Å and in all at 9.21 Å. The spins form alternating (001) layers, 6.6 Å apart.", "This is the lowest state found from seven collinear starts. The list's distances and energies, per Cr, are from rougher runs with fewer k-points, on the structure relaxed from parallel spins. With the two compared states relaxed and with the full k-points, this state lies 38 meV per Cr below parallel spins. The list leaves out further states, from +41 up."]}}